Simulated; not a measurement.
{"formula": "Cd4TeS3", "space_group": "R3m", "property": "second-order optical susceptibility", "method": {"name": "r²SCAN perturbation theory to third order, for the electrons at low frequency with the ions held, on the structure from r²SCAN+rVV10", "program": "The DFT code, with our own scripts for the figures over directions", "known_error": "The error of these figures isn't known, since our tests against measurement counted no such run."}, "notes": ["The response has local fields but no excitons, and keeps r²SCAN's own gap, which is about 0.3 eV on its k-mesh, though a mesh can miss the band edges.", "The remaining notes are on the crystal's structure and ground state.", "With spin–orbit coupling a gap in r²SCAN+rVV10 is usually too narrow, so it needn't be nearer the real one than the gap without."], "caution": "Some of these results are doubtful; see the notes after them.", "structure": {"cell": {"a": 4.249, "c": 41.767}, "sites": [["Cd", "3a", 0, 0, 0], ["Cd", "3a", 0, 0, 0.2364], ["Cd", "3a", 0, 0, 0.4906], ["Cd", "3a", 0, 0, 0.745], ["Te", "3a", 0, 0, 0.3038], ["S", "3a", 0, 0, 0.0603], ["S", "3a", 0, 0, 0.5514], ["S", "3a", 0, 0, 0.8058]], "relaxed_in": "r²SCAN+rVV10", "starting_structure": "a calculated one from the Alexandria database"}, "values": {"powder_d_pm_per_V": null, "largest_d_with_pump_and_harmonic_polarised_alike_pm_per_V": null}, "ground_state": {"method": "r²SCAN+rVV10", "program": "dft", "energy_above_hull_meV_per_atom": 39, "magnetic_order": "none"}, "notes_on_the_results": {"notes": ["This run failed a check, so its figures are only in these notes, as calculated, and aren't given as values. In r²SCAN+rVV10 the gap is only 0.21 eV, under our limit of 0.3 eV, below which a response of third order may be far off. In r²SCAN+rVV10 the least direct gap is only 0.21 eV, under our limit of 0.7 eV, below which a response of third order depends strongly on the gap, and may not be converged.", "d = χ⁽²⁾/2 in pm/V, with x along a and z along c: d₃₁ = +85.1, d₃₃ = +71.7, d₂₂ = +7.11, and symmetry gives the rest.", "Kurtz and Perry's root mean square over orientations, as for a powder, is 97.1 pm/V. With the pump and its harmonic polarised alike, d reaches 119 pm/V, at θ = 48° from z and φ = −30° from x.", "The electrons' refractive index at low frequency is 2.586 for light polarised across c and 2.478 along it. Miller's ratio, the powder's d over the cube of the mean susceptibility of 5.50, is 0.582 pm/V. The run bounds its own numerical error at 0.04 pm/V in an entry of d.", "Spin–orbit coupling, which this response leaves out, closes the crystal's calculated gap, and if it closes the real one these values don't hold.", "The remaining notes are on the crystal's structure and ground state.", "In r²SCAN+rVV10, a gap as narrow as this crystal's is often half the real one, or less."]}, "run_times": {"this_property": ["r²SCAN DFPT Raman tensors and χ⁽²⁾ with their ground state (8 atoms, 49 k-points, 1,323-point k-mesh for the density and further k-points of its own for the field's response): 8.9 min on 16 vCPUs (AMD EPYC)."]}}